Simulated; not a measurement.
{"formula": "SrAg2InGa", "space_group": "Imm2", "property": "relaxed structure and formation energy", "method": {"name": "r²SCAN", "program": "dft", "known_error": "On alloys and other crystals with few anions or none in our tests, it missed measured formation enthalpies by 0.05 eV per atom and volumes by 1.5% on average. Its competing phases and elements may have used any of our builds. Put on one zero, their energies agreed within 0.13 meV per atom in nine of ten, but about one magnetic run in fifty ended in another state."}, "notes": ["A learned potential took the relaxation's first steps, and DFT finished it. No distortion of lower symmetry was looked for, except any that an order of spins or orbitals brings, so the crystal may be unstable against one.", "The hull is built from a list of measured and predicted phases of these elements, in the same method. Most of those were relaxed by a learned potential and then loosely by DFT, which in a few left the potential's cell as it was.", "In our tests the cohesive energies of 22 transition metals missed by 0.4 eV per atom on average, and a compound carries its elements' errors in proportion.", "The states at the Fermi level are averaged over about 0.1 eV.", "A label such as Ag1 counts that element's sites, in the structure's order.", "The formation energy is relative to fcc Sr (ferromagnetic in r²SCAN, unlike the real metal; the moments lower that metal by about 8 meV per Sr atom), fcc Ag, tetragonal In and α-Ga.", "Our list of phases has no other structure of this formula, so none was compared."], "values": {"formation_energy_eV_per_atom": -0.34, "energy_above_hull_meV_per_atom": 27, "cohesive_energy_eV_per_atom": 2.89, "band_gap_eV": 0.0, "states_at_fermi_level_per_eV_per_atom": 0.4, "unenhanced_sommerfeld_coefficient_mJ_per_K2_per_mol_of_atoms": 0.95, "density_g_per_cm3": 6.86, "volume_Å3_per_atom": 23.62, "magnetic_order": "none", "dimensions_of_bonding": 3, "is_polar": true, "nearest_neighbours_Å": {"Ag–Ga": 2.56, "In–Ga": 2.74, "Sr–Ag": 3.46}, "neighbours": {"Sr": "8 Ag (4 at 3.46, 2 at 3.48 and 2 at 3.82 Å), 4 Ga at 3.47 Å and 4 In (2 at 3.63 and 2 at 3.66 Å)", "Ag1": "1 Ga at 2.56 Å, 2 In at 2.79 Å, 2 Ag at 2.87 Å and 4 Sr at 3.46 Å", "Ag2": "2 Ga at 2.67 Å, 2 Ag at 2.87 Å, 4 In at 3.23 Å and 4 Sr (2 at 3.48 and 2 at 3.82 Å) [distorted cuboctahedron]", "In": "2 Ga at 2.74 Å, 6 Ag (2 at 2.79 and 4 at 3.23 Å) and 4 Sr (2 at 3.63 and 2 at 3.66 Å) [distorted cuboctahedron]", "Ga": "3 Ag (1 at 2.56 and 2 at 2.67 Å), 2 In at 2.74 Å and 4 Sr at 3.47 Å"}, "lowest_mixture_of_other_formulas": [{"formula": "Ag", "share_of_atoms": 0.4}, {"formula": "SrGa2", "space_group": "P6/mmm", "share_of_atoms": 0.3, "formation_energy_eV_per_atom": -0.602, "structure_is_from": "the Materials Project"}, {"formula": "SrIn2", "space_group": "P6_3/mmc", "share_of_atoms": 0.3, "formation_energy_eV_per_atom": -0.621, "structure_is_from": "the Materials Project"}], "energy_above_that_mixture_meV_per_atom": 27}, "structure": {"cell": {"a": 4.51, "b": 4.599, "c": 11.389}, "sites": [["Sr", "2a", 0, 0, 0], ["Ag", "2a", 0, 0, 0.3888], ["Ag", "2b", 0, 0.5, 0.7323], ["In", "2b", 0, 0.5, 0.2498], ["Ga", "2a", 0, 0, 0.6139]], "relaxed_in": "r²SCAN", "before_relaxation": {"source": "a calculated one from the Alexandria database", "space_group": "Imm2", "cell": {"a": 4.506, "b": 4.585, "c": 11.727}, "sites": [["Sr", "2a", 0, 0, 0], ["Ag", "2a", 0, 0, 0.3914], ["Ag", "2b", 0, 0.5, 0.732], ["In", "2b", 0, 0.5, 0.2506], ["Ga", "2a", 0, 0, 0.6119]]}}, "notes_on_the_results": {"notes": ["No lower state came from starting with parallel spins."]}, "run_times": {"relaxation_and_ground_state": ["The learned potential PET-MAD, first guess at the structure, which DFT may not use (5 atoms): 12 s on 4 vCPUs (AMD EPYC).", "r²SCAN single point, 5 runs (5 atoms): from 10 s (256 k-points, light settings) to 27 s (864 k-points) on 4 vCPUs (AMD EPYC), summing to 89 s.", "r²SCAN relaxation (5 atoms, 432 k-points, 7 steps): 33 s on 4 vCPUs (AMD EPYC).", "r²SCAN single point with band energies (5 atoms, 432 k-points, bands at 258 k-points): 34 s on 4 vCPUs (AMD EPYC).", "Together these used 11 vCPU-minutes."]}}